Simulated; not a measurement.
{"formula": "Li3Pr2(BO3)3", "space_group": "P2_1/c", "property": "elastic stiffness", "method": {"name": "r²SCAN, from the stresses under strains of about 1% with the atoms relaxed, at 0 K", "program": "our DFT code", "known_error": "In our tests of r²SCAN on semiconductors and insulators without moments, the bulk modulus was typically 6% from the measured one (167 crystals), and the shear modulus 4%, mostly too high (57)."}, "notes": ["The constants are the independent ones, in Voigt's notation, with x along a and y in the plane of a and b.", "The first three moduli are a polycrystal's, as Hill's means of Reuss's and Voigt's bounds, and they give the sound speeds and the Debye temperature. The hydrostatic bulk modulus is a single crystal's, in the limit of zero pressure. The minimum conductivity is Cahill's estimate of what vibrations alone would carry in the same solid fully disordered, at high temperature, and isn't the crystal's.", "An elastically stable crystal can still have unstable vibrations.", "With 4f held in the core, any softening from those electrons' order or their response to a strain is left out. In our tests on 19 such crystals of trivalent lanthanides, eight of them elements, the bulk modulus was typically 4% from the measured one.", "The remaining notes are on the crystal's structure and ground state.", "Pr is calculated as trivalent, with its 4f electrons held in the core, so their moment and levels are left out. Its PAW file is pslibrary's, regenerated with an added f projector that was set by agreement with VASP.", "Pr's filled 4f level can really lie above the anions' bands, and narrow the gap greatly.", "The gap in r²SCAN is usually too narrow, unless a real 4f level lies inside it."], "values": {"bulk_modulus_GPa": 108, "shear_modulus_GPa": 43.7, "young_modulus_GPa": 115, "poisson_ratio": 0.32, "elastically_stable": true, "elastic_constants_GPa": {"C11": 138, "C12": 74.4, "C13": 54.6, "C22": 173, "C23": 114, "C33": 208, "C44": 42.6, "C55": 38.5, "C66": 52.0, "C15": -0.7, "C25": -3.4, "C35": 0.1, "C46": -4.5}, "density_g_per_cm3": 4.46, "hydrostatic_bulk_modulus_GPa": 104, "bulk_modulus_bounds_GPa": [104, 112], "shear_modulus_bounds_GPa": [42.4, 45.0], "universal_anisotropy_index": 0.38, "bulk_over_shear_modulus": 2.47, "young_moduli_along_x_y_z_GPa": [106, 94.3, 132], "linear_compressibilities_along_x_y_z_per_TPa": [5.26, 1.97, 2.35], "longitudinal_sound_speed_km_per_s": 6.1, "transverse_sound_speed_km_per_s": 3.13, "mean_sound_speed_km_per_s": 3.5, "debye_temperature_K": 477, "minimum_lattice_thermal_conductivity_W_per_m_K": 1.4}, "structure": {"cell": {"a": 5.818, "b": 14.176, "c": 9.401, "beta": 113.14}, "sites": [["Li", "4e", 0.081, 0.2149, 0.2901], ["Li", "4e", 0.0769, 0.6661, 0.0044], ["Li", "4e", 0.446, 0.1107, 0.2919], ["Pr", "4e", 0.1535, 0.0025, 0.8403], ["Pr", "4e", 0.4418, 0.6643, 0.8083], ["B", "4e", 0.116, 0.164, 0.0288], ["B", "4e", 0.2362, 0.0141, 0.4864], ["B", "4e", 0.3861, 0.6771, 0.4833], ["O", "4e", -0.0074, 0.6697, 0.6301], ["O", "4e", 0.1737, 0.5658, 0.8956], ["O", "4e", 0.1666, 0.0752, 0.0936], ["O", "4e", 0.177, 0.2426, 0.1214], ["O", "4e", 0.1888, 0.1017, 0.4184], ["O", "4e", 0.2874, 0.6698, 0.324], ["O", "4e", 0.3471, 0.0061, 0.645], ["O", "4e", 0.4078, 0.7377, 0.0561], ["O", "4e", 0.4546, 0.595, 0.5689]], "relaxed_in": "r²SCAN", "starting_structure": "a measured one from the Crystallography Open Database"}, "ground_state": {"method": "r²SCAN", "program": "our DFT code", "energy_above_hull_meV_per_atom": 1, "magnetic_order_without_4f_moments": "none"}, "run_times": {"this_property": ["Our DFT code, r²SCAN relaxation in a fixed cell for the elastic constants, 9 runs (68 atoms, 36 k-points): from 21 s (3 steps) to 2.6 min (7 steps) on 16 vCPUs, summing to 13 min."]}}